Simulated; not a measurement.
{"formula": "Y2Si", "space_group": "P-62m", "property": "Bader charges", "method": {"name": "r²SCAN, with Bader's analysis of the density", "program": "our DFT code", "known_error": "In our tests on over 100 crystals, our DFT code's and VASP's mean charges of an element differed by 0.01 e in the median, and by about 0.3 e at most, in perchlorates, where our DFT code's match a calculation with all the electrons."}, "notes": ["Sites are numbered by element in the order of the structure's list, and are given only where an element's atoms differ by 0.05 e or more.", "A Bader charge is not an oxidation state: in a salt it's usually smaller, and in an alloy it also counts how the atoms share the space.", "Our own script averages the atoms' charges, and gives any maximum of the density on a bond between two like atoms of a non-metal or metalloid to those atoms.", "Electrons between the atoms, as in an electride, count as an atom's unless the density has a maximum there.", "The remaining notes are on the crystal's structure and ground state.", "r²SCAN can give a metal moments that are too large, or that the real one lacks, and can choose the wrong order."], "values": {"mean_charges_e": {"Y": 1.27, "Si": -2.54}, "charges_of_unlike_sites_e": {"Y1": 1.33, "Y2": 1.22, "Si1": -2.73, "Si2": -2.45}, "mean_basin_volumes_Å3": {"Y": 19.6, "Si": 37.0}}, "structure": {"cell": {"a": 7.886, "c": 4.249}, "sites": [["Y", "3f", 0.4094, 0, 0], ["Y", "3g", 0.7454, 0, 0.5], ["Si", "1a", 0, 0, 0], ["Si", "2d", "1/3", "2/3", 0.5]], "relaxed_in": "r²SCAN", "starting_structure": "a calculated one from the Open Quantum Materials Database"}, "ground_state": {"method": "r²SCAN", "program": "our DFT code", "energy_above_hull_meV_per_atom": 35, "magnetic_order": "ferromagnetic"}, "run_times": {"this_property": ["Our DFT code, r²SCAN single point with Bader charges (9 atoms, 588 k-points, spin-polarised): 34 s on 16 vCPUs (AMD EPYC)."]}}